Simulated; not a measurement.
{"formula": "Fe2Mo3O8", "space_group": "Cmc2_1", "property": "magnetic ground state among collinear orders", "method": {"name": "r²SCAN+U (U = 2.5 eV on Fe and 2.7 eV on Mo)", "program": "dft", "known_error": "On oxides and halides with a U in our tests, it told rightly whether a magnet has a net moment or is an antiferromagnet in 158 of 184, missed measured ordered moments by 0.3 μB on average, and gave an order to 10 of 11 that really have none. Its competing phases and elements may have used one too. Put on one zero, their energies agreed within 0.13 meV per atom in nine of ten, but about one magnetic run in fifty ended in another state."}, "notes": ["The moments are spins alone, and a site's is that within a sphere whose radius is about 0.4 of its atom's shortest bond.", "A label such as Fe2 counts that element's sites, in the structure's order.", "In our tests on oxides, the gap in r²SCAN with a U missed measured ones by 0.5 eV on average, and was about as often too wide as too narrow.", "With a U, an order of the d orbitals can distort a crystal far more than it really does.", "A U works against bonds between atoms of Mo or W, and favours moments in their place: in our tests with r²SCAN, it removed the pairs of MoO₂'s measured structure, and took the real La₂Mo₂O₇ from 9 to 67 meV per atom above the hull. This crystal has such bonds, so its energy above the hull is probably too high."], "caution": "Some of these results are doubtful; see the notes after them.", "values": {"magnetic_order": "antiferromagnetic", "kind_of_order_is_decided_in_this_method": true, "net_moment_μB_per_formula_unit": 0.0, "site_moments_μB": {"Fe2": [3.31, -3.31], "Fe1": [3.45, -3.45], "O2": [0.03, -0.03]}, "list_of_orders": [{"order": "the ground state's order (spins opposed in all of the Fe1–Fe2 pairs at 3.37 Å, all at 3.43 Å and none at 4.46 Å)", "energy_meV_per_magnetic_atom": -7.9}, {"order": "spins opposed in all of the Fe1–Fe2 pairs at 3.37 Å, all at 3.43 Å and all at 4.46 Å", "energy_meV_per_magnetic_atom": -7.3}, {"order": "spins opposed in half of the Fe1–Fe2 pairs at 3.37 Å, all at 3.43 Å and all at 4.46 Å", "energy_meV_per_magnetic_atom": -7.2}, {"order": "spins opposed in half of the Fe1–Fe2 pairs at 3.37 Å, all at 3.43 Å and none at 4.46 Å", "energy_meV_per_magnetic_atom": -6.3}, {"order": "parallel spins", "energy_meV_per_magnetic_atom": 0}]}, "structure": {"cell": {"a": 5.778, "b": 10.014, "c": 10.13}, "sites": [["Fe", "4a", 0, 0.1684, 0], ["Fe", "4a", 0, 0.1685, 0.4403], ["Mo", "4a", 0, 0.3548, 0.7371], ["Mo", "8b", 0.2182, 0.4275, 0.2373], ["O", "4a", 0, 0.0152, 0.8528], ["O", "4a", 0, 0.1654, 0.6345], ["O", "4a", 0, 0.3333, 0.1218], ["O", "4a", 0, 0.4996, 0.3775], ["O", "8b", 0.2342, 0.2449, 0.8471], ["O", "8b", 0.2496, 0.0826, 0.1229]], "relaxed_in": "r²SCAN+U (U = 2.5 eV on Fe and 2.7 eV on Mo)", "starting_structure": "a measured one from the Crystallography Open Database"}, "measured": ["The measured magnetic order of its Fe atoms is antiferromagnetic, with antiparallel, uncompensated moments in layers that stack antiferromagnetically, at 1.5 K, by elastic neutron scattering, on single crystals (Bao et al., Nature Communications, 2023).", "A real order can be non-collinear, or repeat over a longer distance than any of the few arrangements that are calculated."], "ground_state": {"method": "r²SCAN+U", "program": "dft", "energy_above_hull_meV_per_atom": 94}, "notes_on_the_results": {"notes": ["By their coarse meshes of k-points, the list's energies can be several meV off.", "The crystal's structure is within 0.1 Å of space group P6_3mc.", "The crystal's relaxation began in space group P6_3mc with 26 atoms in the primitive cell, and didn't keep that symmetry.", "Started from a learned potential's guess instead, DFT relaxes the crystal into another form, with space group Cmc2_1 and 12.08 Å³ per atom, which is 5 meV per atom lower, and which the energy above the hull doesn't count. That form is antiferromagnetic, with moments of up to 3.49 μB within atomic spheres.", "Spins are opposed in all of the Fe1–Fe2 pairs at 3.37 Å and in all at 3.43 Å. The spins form alternating (110) layers, 1.7 to 3.3 Å apart. In the usual hexagonal axes of the undistorted crystal, they are (100) layers.", "This is the lowest state found from 15 collinear starts. The list's distances and energies, per Fe, are from rougher runs with fewer k-points, on the structure relaxed from parallel spins. With the two compared states relaxed and with the full k-points, this state lies 8.3 meV per Fe below parallel spins. The list leaves out further states, from −4.7 up.", "The electrons with a U may settle in several states, and this is the lowest that a search found in this cell. The orbitals with a U have less symmetry than the starting structure, and the atoms were free to follow. A run that starts from free atoms' orbitals, with high parallel spins, ends instead in a metal. Before DFT's relaxation, which may have begun from a structure that a learned potential had relaxed, that lies 97 meV per atom above the lowest state that a search of the orbitals finds."]}}